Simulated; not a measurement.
{"formula": "Na2CdGe2Se6", "space_group": "Cc", "property": "relaxed structure and ground state", "method": {"name": "optB88-vdW", "program": "VASP 6.6.1", "in_general": "The crystal is relaxed with density functional theory in VASP, a plane-wave PAW code, using optB88-vdW, a nonlocal van der Waals functional, with spin. DFT starts from a learned potential's guess (PET-MAD or PET-OMat) where that lies near the starting structure, and from the starting structure too where the guess goes far. A few collinear magnetic orders are tried wherever a moment survives, and the relaxation keeps the starting symmetry unless such an order lowers it. All this is at 0 K, for perfectly ordered crystals, without zero-point energy, spin–orbit coupling or a Hubbard U. VASP gives the energies, forces and stresses, and our own optimiser moves the atoms and the cell, with the stress corrected for the finite cutoff."}, "structure": {"cell": {"a": 7.59, "b": 13.345, "c": 12.251, "beta": 98.25}, "sites": [["Na", "4a", 0, 0.0038, 0], ["Na", "4a", 0.107, 0.3005, 0.6347], ["Cd", "4a", 0.1665, 0.2522, 0.2935], ["Ge", "4a", 0.0485, 0.359, 0.012], ["Ge", "4a", 0.3563, 0.0221, 0.7632], ["Se", "4a", 0.0833, 0.0593, 0.2733], ["Se", "4a", 0.1296, 0.4324, 0.8442], ["Se", "4a", 0.3168, 0.3461, 0.1355], ["Se", "4a", 0.3379, 0.1884, 0.8204], ["Se", "4a", 0.3723, 0.2883, 0.4856], ["Se", "4a", 0.3889, 0.0047, 0.0699]], "relaxed_in": "optB88-vdW", "starting_structure": "a measured one from the Crystallography Open Database", "before_relaxation": {"space_group": "Cc", "cell": {"a": 7.589, "b": 13.182, "c": 12.069, "beta": 98.83}, "sites": [["Na", "4a", 0, 0.0066, 0], ["Na", "4a", 0.1046, 0.2986, 0.6273], ["Cd", "4a", 0.1699, 0.2499, 0.2908], ["Ge", "4a", 0.0473, 0.3611, 0.0121], ["Ge", "4a", 0.3636, 0.0231, 0.764], ["Se", "4a", 0.0953, 0.0565, 0.2735], ["Se", "4a", 0.1267, 0.4323, 0.845], ["Se", "4a", 0.3107, 0.345, 0.1345], ["Se", "4a", 0.35, 0.1882, 0.82], ["Se", "4a", 0.3757, 0.2842, 0.4832], ["Se", "4a", 0.3901, 0.0022, 0.0713]]}}, "values": {"volume_Å3_per_atom": 27.91, "density_g_per_cm3": 4.21, "formation_energy_eV_per_atom": -0.605, "band_gap_eV": 1.25, "least_direct_gap_eV": 1.25, "magnetic_order": "none"}, "measured": ["Measured at an unlisted temperature: a = 7.589 Å, b = 13.182 Å, c = 12.069 Å and β = 98.83° (Li et al., Dalton Transactions, 2017; COD 7041836). The relaxed volume is 2.9% larger. In the measured cell, the relaxed fractional coordinates put every atom within 0.09 Å of its measured place."], "notes_on_the_results": {"notes": ["Relaxed Na₂CdGe₂Se₆: space group Cc, 22 atoms in the primitive cell, 27.91 Å³ per atom, 4.21 g/cm³", "Neighbours: Na1 has 6 Se at 2.94 to 3.40 Å. Na2 has 5 Se at 2.91 to 3.12 Å. Cd has 4 Se at 2.66 to 2.69 Å [CdSe₄ tetrahedron, angles 95 to 120°]. Ge1 and Ge2 have 4 Se at 2.34 to 2.48 Å [GeSe₄ tetrahedron, angles 97 to 117°]. Se1 and Se3 have 1 Ge at 2.36 Å, 1 Cd at 2.66 to 2.69 Å and 2 Na at 2.95 to 3.40 Å. Se2 and Se6 have 2 Ge at 2.43 to 2.48 Å (104 to 107° apart) and 2 Na at 2.95 to 3.30 Å. Se4 has 1 Ge at 2.34 Å, 1 Cd at 2.68 Å (Ge–Se–Cd 98°) and 1 Na at 3.06 Å. Se5 has 1 Ge at 2.37 Å, 1 Cd at 2.67 Å and 2 Na at 2.91 and 2.94 Å. The shortest Cd–Ge distance is 3.72 Å, Ge–Ge 3.86 Å and Na–Ge 3.91 Å.", "Formation energy: −0.605 eV per atom, from bcc Na (space group Im-3m), hcp Cd (space group P6_3/mmc), Ge (space group Fd-3m) and trigonal Se (space group P3_121).", "Magnetism: no moments survive from a start with parallel spins.", "Band gap (optB88-vdW): 1.25 eV, direct, at Γ."]}, "run_times": {"this_calculation": ["The learned potential PET-MAD, first guess at the structure, which DFT may not use (22 atoms): 14 s on 4 vCPUs (AMD EPYC).", "VASP, optB88-vdW single point, 2 runs (22 atoms): 78 s (12 k-points, spin-polarised, light settings) and 91 s (40 k-points) on 32 vCPUs.", "The learned potential PET-OMat, finite-difference Hessian to precondition DFT's relaxation (22 atoms): 13 s on 4 vCPUs (AMD EPYC).", "VASP, optB88-vdW relaxation (22 atoms, 12 k-points, 4 steps): 3.3 min on 32 vCPUs (AMD EPYC).", "VASP, optB88-vdW single point with band energies (22 atoms, 18 k-points, bands at 50 k-points): 3.5 min on 32 vCPUs (AMD EPYC).", "Together these used 5.2 vCPU-hours."]}}